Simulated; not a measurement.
{"material": "amorphous Hf₀.₇Tb₀.₃O₁.₈₅ on GaN", "family": "amorphous insulators on GaN and silicon carbide", "design": {"channel": "GaN", "host": "Hf", "guest": "Tb", "share": 0.3, "nitrogen": 0}, "what": "one periodic stack of amorphous Hf₀.₇Tb₀.₃O₁.₈₅ and GaN(0001), with two interfaces", "formula": "Ga120Hf28Tb12H18N120O83", "method": "Quenched from the melt with the learned potential PET-MAD, and partly relaxed in r²SCAN (our DFT code) with the channel's inner planes held. The barriers use this stack's line-up, HSE06 edges for the channel, and dielectric-dependent PBE0 edges for the vibrating glass. The channel is two mirrored halves, whose backs are capped with hydrogen and face each other across a gap.", "check_against_measurements": {"summary": "Barriers for holes were compared with 18 photoemission values from three groups, mostly of simple oxides on GaN. A change of insulator within one group's values was 0.63 eV off, against 1.03 eV for predicting no change, but among the metal oxides alone it was hardly better than predicting no change. Barriers for electrons failed the same check (1.6 eV off, no better than no change), and oxynitrides, the interface's own dipole and the other properties are unchecked.", "properties": {"barrier for holes": {"bar": "missed, with an error in a change of 0.63 eV, where 0.5 was allowed and predicting no change gives 1.03", "least_change_taken_as_resolved": "0.65 eV"}}, "failed": {"barrier for electrons": "an error in a change of 1.63 eV, against a bar of 0.50 and 1.60 for predicting no change"}}, "known_limit": "Against 12 measured cases on GaN and SiC, ten of this method's conduction edges were within about 0.8 eV, as often high as low. MgO's was about 3 eV too low, and that of an oxide of Al and Ti 1.5 eV too high. So a change in the barrier for electrons between insulators was no better than predicting none. Where our DFT code holds a lanthanide's 4f shell in the core, it uses pslibrary's PAW files with an added f projector. That projector was set by agreement with VASP, so a repeat in VASP isn't wholly independent.", "caveats": ["The learned potential treated Tb as Y. DFT has Tb with its 4f shell in the core, so the edges leave out any 4f levels.", "By our own rule, a cell is partly crystallised if its cations' strongest Bragg peak is over half a perfect crystal's. Glassy ones have 0.15 to 0.4 of it, and some lie between.", "The hybrid's gaps of these glasses can miss those of real films by about 2 eV either way. Silica's is 9.9 eV against a measured 8.9 (Afanas'ev and Stesmans, 2000), and MgO's barriers on GaN are 2.3 eV for holes and 0.1 for electrons, against a measured 1.2 and 2.8 (Supardan and colleagues, 2019)."], "against_photoemission": "This very pair wasn't compared. In the check's HfO₂ on GaN, the barrier for holes is 0.31 eV above the median of 2 series of measurements (whose values span 1.3 eV). This design may miss by another amount.", "quench_ps": 13.8, "partly_crystallised": false, "strongest_bragg_peak_of_the_cations": 0.328, "barriers_ev": {"electrons": 1.588, "holes": 1.311}, "r2scan_gap_at_one_k_point_ev": 2.205, "largest_force_left_ev_angstrom": 0.083, "structure_from_learned_potential": {"lattice_angstrom": [[9.567, 5.524, 0.0], [-9.567, 5.524, 0.0], [0.0, 0.0, 46.858]], "sites_fractional": [["Ga", 0.9984, 0.5012, 0.5968], ["Ga", 0.165, 0.8315, 0.6], ["Ga", 0.0032, 0.0032, 0.5993], ["Ga", 0.1687, 0.3374, 0.5977], ["Ga", 0.336, 0.6693, 0.5968], ["Ga", 0.3342, 0.1665, 0.5986], ["Ga", 0.5001, 0.5023, 0.5984], ["Ga", 0.6638, 0.8298, 0.5989], ["Ga", 0.5, 0.0019, 0.6016], ["Ga", 0.6669, 0.3358, 0.5986], ["Ga", 0.8347, 0.6687, 0.603], ["Ga", 0.8344, 0.1733, 0.5987], ["N", 0.1675, 0.6681, 0.5848], ["N", 0.333, 0.9983, 0.5862], ["N", 0.169, 0.1686, 0.5846], ["N", 0.336, 0.5032, 0.5842], ["N", 0.5017, 0.8385, 0.5852], ["N", 0.4992, 0.3344, 0.5854], ["N", 0.6692, 0.6673, 0.5856], ["N", 0.8326, 0.0015, 0.5869], ["N", 0.6636, 0.1668, 0.5855], ["N", 0.8323, 0.5036, 0.5852], ["N", 0.0006, 0.8341, 0.5862], ["N", 0.0008, 0.3352, 0.5843], ["Ga", 0.1668, 0.6673, 0.5432], ["Ga", 0.3335, 0.9993, 0.5441], ["Ga", 0.167, 0.1665, 0.5433], ["Ga", 0.3339, 0.5002, 0.5429], ["Ga", 0.5007, 0.835, 0.5435], ["Ga", 0.4998, 0.3334, 0.5435], ["Ga", 0.6679, 0.6668, 0.5439], ["Ga", 0.8334, 0.0002, 0.5441], ["Ga", 0.6656, 0.1662, 0.5438], ["Ga", 0.8328, 0.5012, 0.5437], ["Ga", 0.9997, 0.8327, 0.5443], ["Ga", 0.0001, 0.3334, 0.543], ["N", 0.0, 0.5, 0.5297], ["N", 0.1667, 0.8333, 0.5297], ["N", 0.0, 0.0, 0.5297], ["N", 0.1667, 0.3333, 0.5297], ["N", 0.3333, 0.6667, 0.5297], ["N", 0.3333, 0.1667, 0.5297], ["N", 0.5, 0.5, 0.5297], ["N", 0.6667, 0.8333, 0.5297], ["N", 0.5, 0.0, 0.5297], ["N", 0.6667, 0.3333, 0.5297], ["N", 0.8333, 0.6667, 0.5297], ["N", 0.8333, 0.1667, 0.5297], ["Ga", 0.0, 0.5, 0.4879], ["Ga", 0.1667, 0.8333, 0.4879], ["Ga", 0.0, 0.0, 0.4879], ["Ga", 0.1667, 0.3333, 0.4879], ["Ga", 0.3333, 0.6667, 0.4879], ["Ga", 0.3333, 0.1667, 0.4879], ["Ga", 0.5, 0.5, 0.4879], ["Ga", 0.6667, 0.8333, 0.4879], ["Ga", 0.5, 0.0, 0.4879], ["Ga", 0.6667, 0.3333, 0.4879], ["Ga", 0.8333, 0.6667, 0.4879], ["Ga", 0.8333, 0.1667, 0.4879], ["N", 0.1667, 0.6667, 0.4743], ["N", 0.3333, 1.0, 0.4743], ["N", 0.1667, 0.1667, 0.4743], ["N", 0.3333, 0.5, 0.4743], ["N", 0.5, 0.8333, 0.4743], ["N", 0.5, 0.3333, 0.4743], ["N", 0.6667, 0.6667, 0.4743], ["N", 0.8333, 1.0, 0.4743], ["N", 0.6667, 0.1667, 0.4743], ["N", 0.8333, 0.5, 0.4743], ["N", 0.0, 0.8333, 0.4743], ["N", 1.0, 0.3333, 0.4743], ["Ga", 0.1667, 0.6667, 0.4325], ["Ga", 0.3333, 1.0, 0.4325], ["Ga", 0.1667, 0.1667, 0.4325], ["Ga", 0.3333, 0.5, 0.4325], ["Ga", 0.5, 0.8333, 0.4325], ["Ga", 0.5, 0.3333, 0.4325], ["Ga", 0.6667, 0.6667, 0.4325], ["Ga", 0.8333, 1.0, 0.4325], ["Ga", 0.6667, 0.1667, 0.4325], ["Ga", 0.8333, 0.5, 0.4325], ["Ga", 0.0, 0.8333, 0.4325], ["Ga", 1.0, 0.3333, 0.4325], ["N", 0.0, 0.5, 0.4188], ["N", 0.1667, 0.8333, 0.4188], ["N", 0.0, 0.0, 0.4188], ["N", 0.1667, 0.3333, 0.4188], ["N", 0.3333, 0.6667, 0.4188], ["N", 0.3333, 0.1667, 0.4188], ["N", 0.5, 0.5, 0.4188], ["N", 0.6667, 0.8333, 0.4188], ["N", 0.5, 0.0, 0.4188], ["N", 0.6667, 0.3333, 0.4188], ["N", 0.8333, 0.6667, 0.4188], ["N", 0.8333, 0.1667, 0.4188], ["Ga", 0.0, 0.5, 0.3771], ["Ga", 0.1667, 0.8333, 0.3771], ["Ga", 0.0, 0.0, 0.3771], ["Ga", 0.1667, 0.3333, 0.3771], ["Ga", 0.3333, 0.6667, 0.3771], ["Ga", 0.3333, 0.1667, 0.3771], ["Ga", 0.5, 0.5, 0.3771], ["Ga", 0.6667, 0.8333, 0.3771], ["Ga", 0.5, 0.0, 0.3771], ["Ga", 0.6667, 0.3333, 0.3771], ["Ga", 0.8333, 0.6667, 0.3771], ["Ga", 0.8333, 0.1667, 0.3771], ["N", 0.1667, 0.6667, 0.3634], ["N", 0.3333, 1.0, 0.3634], ["N", 0.1667, 0.1667, 0.3634], ["N", 0.3333, 0.5, 0.3634], ["N", 0.5, 0.8333, 0.3634], ["N", 0.5, 0.3333, 0.3634], ["N", 0.6667, 0.6667, 0.3634], ["N", 0.8333, 1.0, 0.3634], ["N", 0.6667, 0.1667, 0.3634], ["N", 0.8333, 0.5, 0.3634], ["N", 0.0, 0.8333, 0.3634], ["N", 1.0, 0.3333, 0.3634], ["H", 0.3333, 1.0, 0.3416], ["H", 0.1667, 0.1667, 0.3416], ["H", 0.3333, 0.5, 0.3416], ["H", 0.5, 0.8333, 0.3416], ["H", 0.6667, 0.6667, 0.3416], ["H", 0.6667, 0.1667, 0.3416], ["H", 0.8333, 0.5, 0.3416], ["H", 0.0, 0.8333, 0.3416], ["H", 1.0, 0.3333, 0.3416], ["Ga", 0.9972, 0.4964, 0.0012], ["Ga", 0.1632, 0.8309, 0.9991], ["Ga", 0.993, 0.9949, 0.0001], ["Ga", 0.1647, 0.3299, 0.0003], ["Ga", 0.3293, 0.6652, 0.0015], ["Ga", 0.3261, 0.1633, 0.0003], ["Ga", 0.4936, 0.4955, 0.0006], ["Ga", 0.6657, 0.8336, 0.0001], ["Ga", 0.4972, 0.9974, 0.0008], ["Ga", 0.6614, 0.3289, 0.0017], ["Ga", 0.8313, 0.6633, 0.9984], ["Ga", 0.8282, 0.1624, 0.9991], ["N", 0.1622, 0.6654, 0.0142], ["N", 0.3302, 0.9987, 0.0134], ["N", 0.1618, 0.1633, 0.0138], ["N", 0.33, 0.4986, 0.0142], ["N", 0.498, 0.8312, 0.0136], ["N", 0.4936, 0.3296, 0.0137], ["N", 0.6632, 0.664, 0.0127], ["N", 0.829, 0.9983, 0.0139], ["N", 0.6631, 0.1629, 0.0143], ["N", 0.8296, 0.4969, 0.0134], ["N", 0.9962, 0.8281, 0.0133], ["N", 0.9965, 0.3276, 0.0134], ["Ga", 0.166, 0.667, 0.0556], ["Ga", 0.3328, 0.9998, 0.0553], ["Ga", 0.166, 0.1662, 0.0554], ["Ga", 0.333, 0.4998, 0.0557], ["Ga", 0.5003, 0.8333, 0.0555], ["Ga", 0.499, 0.3327, 0.0556], ["Ga", 0.6668, 0.6666, 0.0549], ["Ga", 0.833, 0.0002, 0.0554], ["Ga", 0.6667, 0.166, 0.0556], ["Ga", 0.8331, 0.5003, 0.0553], ["Ga", 0.9996, 0.8323, 0.055], ["Ga", 0.9994, 0.332, 0.0552], ["N", 0.0, 0.5, 0.0691], ["N", 0.1667, 0.8333, 0.0691], ["N", 0.0, 0.0, 0.0691], ["N", 0.1667, 0.3333, 0.0691], ["N", 0.3333, 0.6667, 0.0691], ["N", 0.3333, 0.1667, 0.0691], ["N", 0.5, 0.5, 0.0691], ["N", 0.6667, 0.8333, 0.0691], ["N", 0.5, 0.0, 0.0691], ["N", 0.6667, 0.3333, 0.0691], ["N", 0.8333, 0.6667, 0.0691], ["N", 0.8333, 0.1667, 0.0691], ["Ga", 0.0, 0.5, 0.1109], ["Ga", 0.1667, 0.8333, 0.1109], ["Ga", 0.0, 0.0, 0.1109], ["Ga", 0.1667, 0.3333, 0.1109], ["Ga", 0.3333, 0.6667, 0.1109], ["Ga", 0.3333, 0.1667, 0.1109], ["Ga", 0.5, 0.5, 0.1109], ["Ga", 0.6667, 0.8333, 0.1109], ["Ga", 0.5, 0.0, 0.1109], ["Ga", 0.6667, 0.3333, 0.1109], ["Ga", 0.8333, 0.6667, 0.1109], ["Ga", 0.8333, 0.1667, 0.1109], ["N", 0.1667, 0.6667, 0.1245], ["N", 0.3333, 1.0, 0.1245], ["N", 0.1667, 0.1667, 0.1245], ["N", 0.3333, 0.5, 0.1245], ["N", 0.5, 0.8333, 0.1245], ["N", 0.5, 0.3333, 0.1245], ["N", 0.6667, 0.6667, 0.1245], ["N", 0.8333, 1.0, 0.1245], ["N", 0.6667, 0.1667, 0.1245], ["N", 0.8333, 0.5, 0.1245], ["N", 0.0, 0.8333, 0.1245], ["N", 1.0, 0.3333, 0.1245], ["Ga", 0.1667, 0.6667, 0.1663], ["Ga", 0.3333, 1.0, 0.1663], ["Ga", 0.1667, 0.1667, 0.1663], ["Ga", 0.3333, 0.5, 0.1663], ["Ga", 0.5, 0.8333, 0.1663], ["Ga", 0.5, 0.3333, 0.1663], ["Ga", 0.6667, 0.6667, 0.1663], ["Ga", 0.8333, 1.0, 0.1663], ["Ga", 0.6667, 0.1667, 0.1663], ["Ga", 0.8333, 0.5, 0.1663], ["Ga", 0.0, 0.8333, 0.1663], ["Ga", 1.0, 0.3333, 0.1663], ["N", 0.0, 0.5, 0.1799], ["N", 0.1667, 0.8333, 0.1799], ["N", 0.0, 0.0, 0.1799], ["N", 0.1667, 0.3333, 0.1799], ["N", 0.3333, 0.6667, 0.1799], ["N", 0.3333, 0.1667, 0.1799], ["N", 0.5, 0.5, 0.1799], ["N", 0.6667, 0.8333, 0.1799], ["N", 0.5, 0.0, 0.1799], ["N", 0.6667, 0.3333, 0.1799], ["N", 0.8333, 0.6667, 0.1799], ["N", 0.8333, 0.1667, 0.1799], ["Ga", 0.0, 0.5, 0.2217], ["Ga", 0.1667, 0.8333, 0.2217], ["Ga", 0.0, 0.0, 0.2217], ["Ga", 0.1667, 0.3333, 0.2217], ["Ga", 0.3333, 0.6667, 0.2217], ["Ga", 0.3333, 0.1667, 0.2217], ["Ga", 0.5, 0.5, 0.2217], ["Ga", 0.6667, 0.8333, 0.2217], ["Ga", 0.5, 0.0, 0.2217], ["Ga", 0.6667, 0.3333, 0.2217], ["Ga", 0.8333, 0.6667, 0.2217], ["Ga", 0.8333, 0.1667, 0.2217], ["N", 0.1667, 0.6667, 0.2354], ["N", 0.3333, 1.0, 0.2354], ["N", 0.1667, 0.1667, 0.2354], ["N", 0.3333, 0.5, 0.2354], ["N", 0.5, 0.8333, 0.2354], ["N", 0.5, 0.3333, 0.2354], ["N", 0.6667, 0.6667, 0.2354], ["N", 0.8333, 1.0, 0.2354], ["N", 0.6667, 0.1667, 0.2354], ["N", 0.8333, 0.5, 0.2354], ["N", 0.0, 0.8333, 0.2354], ["N", 1.0, 0.3333, 0.2354], ["H", 0.3333, 1.0, 0.2571], ["H", 0.1667, 0.1667, 0.2571], ["H", 0.3333, 0.5, 0.2571], ["H", 0.5, 0.8333, 0.2571], ["H", 0.6667, 0.6667, 0.2571], ["H", 0.6667, 0.1667, 0.2571], ["H", 0.8333, 0.5, 0.2571], ["H", 0.0, 0.8333, 0.2571], ["H", 1.0, 0.3333, 0.2571], ["O", 0.2813, 0.4991, 0.7969], ["O", 0.999, 0.507, 0.6365], ["Hf", 0.3006, 0.2286, 0.8311], ["O", 0.7724, 0.0009, 0.8343], ["O", 0.1769, 0.8172, 0.6404], ["Tb", 0.4411, 0.6656, 0.8794], ["Hf", 0.954, 0.0386, 0.8161], ["O", 0.8268, 0.4744, 0.8984], ["O", 0.1926, 0.9127, 0.763], ["O", 0.4258, 0.0913, 0.7015], ["Hf", 0.6518, 0.656, 0.942], ["O", 0.2557, 0.8017, 0.6892], ["O", 0.4896, 0.881, 0.8607], ["O", 0.6103, 0.6218, 0.9015], ["Hf", 0.1819, 0.195, 0.6598], ["Tb", 0.7872, 0.2384, 0.824], ["Hf", 0.0008, 0.1925, 0.8856], ["Hf", 0.8382, 0.3548, 0.6637], ["O", 0.7984, 0.1482, 0.9601], ["O", 0.3399, 0.16, 0.639], ["O", 0.3365, 0.6636, 0.6368], ["O", 0.4481, 0.3738, 0.8036], ["O", 0.3368, 0.9937, 0.9114], ["O", 0.1567, 0.1843, 0.9109], ["O", 0.2411, 0.353, 0.7431], ["O", 0.9471, 0.3007, 0.8575], ["Hf", 0.1554, 0.4268, 0.7125], ["O", 0.5821, 0.8019, 0.7836], ["Tb", 0.8209, 0.3488, 0.934], ["O", 0.9909, 0.3211, 0.743], ["O", 0.5693, 0.0567, 0.8081], ["O", 0.78, 0.796, 0.7388], ["Tb", 0.9528, 0.8505, 0.6716], ["O", 0.669, 0.577, 0.7789], ["Hf", 0.3298, 0.9953, 0.6651], ["O", 0.0305, 0.0226, 0.6383], ["O", 0.634, 0.1411, 0.9142], ["O", 0.1809, 0.6551, 0.9116], ["O", 0.63, 0.8101, 0.6384], ["O", 0.9205, 0.169, 0.793], ["O", 0.397, 0.8733, 0.7496], ["Hf", 0.8648, 0.6348, 0.8126], ["O", 0.7724, 0.4209, 0.8039], ["Tb", 0.0167, 0.5165, 0.8765], ["Hf", 0.5588, 0.4025, 0.6666], ["Hf", 0.3322, 0.3396, 0.9298], ["O", 0.0006, 0.4775, 0.9621], ["O", 0.512, 0.6736, 0.8327], ["O", 0.3701, 0.3089, 0.6852], ["O", 0.3329, 0.066, 0.8274], ["Tb", 0.4681, 0.0606, 0.867], ["O", 0.4814, 0.6182, 0.7465], ["O", 0.8445, 0.6854, 0.6415], ["Tb", 0.6321, 0.4436, 0.8748], ["Tb", 0.6284, 0.1913, 0.7215], ["O", 0.3071, 0.6677, 0.9622], ["O", 0.0178, 0.7804, 0.7178], ["O", 0.0942, 0.2421, 0.6942], ["O", 0.0774, 0.1239, 0.8516], ["Hf", 0.1653, 0.4958, 0.9386], ["O", 0.4964, 0.8287, 0.9162], ["O", 0.3994, 0.3429, 0.863], ["O", 0.6666, 0.832, 0.9593], ["O", 0.5293, 0.3846, 0.7385], ["Hf", 0.6293, 0.5928, 0.7318], ["Tb", 0.9003, 0.0941, 0.7214], ["Hf", 0.3698, 0.9827, 0.7886], ["Hf", 0.1725, 0.6347, 0.6605], ["O", 0.7473, 0.3518, 0.7521], ["O", 0.4871, 0.3085, 0.9144], ["O", 0.1565, 0.1838, 0.799], ["O", 0.1823, 0.8489, 0.9595], ["O", 0.3378, 0.801, 0.8081], ["O", 0.9864, 0.9848, 0.962], ["O", 0.8482, 0.9611, 0.6852], ["Hf", 0.4883, 0.6595, 0.6647], ["O", 0.6384, 0.2527, 0.8554], ["O", 0.0543, 0.0518, 0.7436], ["O", 0.174, 0.0264, 0.685], ["O", 0.1814, 0.338, 0.6361], ["O", 0.0305, 0.4418, 0.7951], ["O", 0.4867, 0.9872, 0.9605], ["Hf", 0.1949, 0.6085, 0.818], ["O", 0.8077, 0.6485, 0.9591], ["O", 0.6015, 0.5839, 0.6891], ["O", 0.8238, 0.1962, 0.6376], ["O", 0.1975, 0.3535, 0.961], ["Hf", 0.5939, 0.3592, 0.7779], ["O", 0.745, 0.6061, 0.8438], ["Hf", 0.5515, 0.8378, 0.7402], ["O", 0.5032, 0.5093, 0.6384], ["Hf", 0.3234, 0.8214, 0.9342], ["O", 0.691, 0.0352, 0.7393], ["O", 0.6729, 0.3506, 0.6381], ["O", 0.7021, 0.383, 0.6908], ["Hf", 0.5724, 0.8831, 0.8223], ["O", 0.4946, 0.003, 0.6423], ["O", 0.4893, 0.4932, 0.9602], ["Hf", 0.1989, 0.787, 0.73], ["Tb", 0.2928, 0.1857, 0.7254], ["O", 0.1403, 0.5914, 0.74], ["O", 0.642, 0.3032, 0.9627], ["O", 0.8345, 0.04, 0.9034], ["Hf", 0.9458, 0.4743, 0.7607], ["O", 0.9551, 0.6552, 0.7703], ["O", 0.013, 0.3563, 0.9113], ["O", 0.318, 0.1639, 0.9589], ["O", 0.2298, 0.5744, 0.8565], ["Hf", 0.4887, 0.1587, 0.9381], ["Hf", 0.1184, 0.3198, 0.7775], ["Hf", 0.973, 0.8519, 0.7544], ["O", 0.2973, 0.5696, 0.6863], ["Hf", 0.4948, 0.5887, 0.7941], ["O", 0.5487, 0.8138, 0.6959], ["Hf", 0.6828, 0.9956, 0.9315], ["Tb", 0.6972, 0.001, 0.6635], ["O", 0.3156, 0.4925, 0.9122], ["Tb", 0.1266, 0.9895, 0.9345], ["O", 0.0239, 0.4753, 0.6879], ["O", 0.9293, 0.855, 0.8], ["O", 0.0265, 0.6283, 0.8333], ["O", 0.7821, 0.1911, 0.6918], ["O", 0.4582, 0.1587, 0.7654]]}, "structure_after_r2scan": {"lattice_angstrom": [[9.567, 5.524, 0.0], [-9.567, 5.524, 0.0], [0.0, 0.0, 46.858]], "sites_fractional": [["Ga", 0.9998, 0.5025, 0.5967], ["Ga", 0.166, 0.833, 0.6002], ["Ga", 0.0048, 0.0039, 0.5995], ["Ga", 0.1697, 0.3381, 0.5972], ["Ga", 0.3367, 0.67, 0.597], ["Ga", 0.3369, 0.1698, 0.5991], ["Ga", 0.5014, 0.5034, 0.5979], ["Ga", 0.6643, 0.8307, 0.5994], ["Ga", 0.5006, 0.003, 0.6013], ["Ga", 0.6687, 0.3369, 0.5977], ["Ga", 0.8363, 0.6707, 0.6026], ["Ga", 0.8349, 0.1738, 0.599], ["N", 0.1689, 0.6699, 0.5849], ["N", 0.3338, 0.0008, 0.5865], ["N", 0.1709, 0.1696, 0.5848], ["N", 0.337, 0.5046, 0.584], ["N", 0.5024, 0.8393, 0.5853], ["N", 0.5008, 0.3359, 0.5851], ["N", 0.6701, 0.669, 0.5856], ["N", 0.8338, 0.0023, 0.5872], ["N", 0.6647, 0.1673, 0.5853], ["N", 0.8341, 0.5052, 0.585], ["N", 0.0024, 0.8357, 0.586], ["N", 0.0012, 0.3357, 0.5844], ["Ga", 0.167, 0.6677, 0.5433], ["Ga", 0.3335, 0.9998, 0.5442], ["Ga", 0.1673, 0.1665, 0.5435], ["Ga", 0.334, 0.5005, 0.5428], ["Ga", 0.5009, 0.8351, 0.5437], ["Ga", 0.4998, 0.3335, 0.5434], ["Ga", 0.6681, 0.6672, 0.5439], ["Ga", 0.8335, 0.0002, 0.5444], ["Ga", 0.6658, 0.1661, 0.5437], ["Ga", 0.8332, 0.5016, 0.5436], ["Ga", 0.0, 0.833, 0.5443], ["Ga", 0.9999, 0.3333, 0.543], ["N", 0.0, 0.5, 0.5297], ["N", 0.1667, 0.8333, 0.5297], ["N", 0.0, 0.0, 0.5297], ["N", 0.1667, 0.3333, 0.5297], ["N", 0.3333, 0.6667, 0.5297], ["N", 0.3333, 0.1667, 0.5297], ["N", 0.5, 0.5, 0.5297], ["N", 0.6667, 0.8333, 0.5297], ["N", 0.5, 0.0, 0.5297], ["N", 0.6667, 0.3333, 0.5297], ["N", 0.8333, 0.6667, 0.5297], ["N", 0.8333, 0.1667, 0.5297], ["Ga", 0.0, 0.5, 0.4879], ["Ga", 0.1667, 0.8333, 0.4879], ["Ga", 0.0, 0.0, 0.4879], ["Ga", 0.1667, 0.3333, 0.4879], ["Ga", 0.3333, 0.6667, 0.4879], ["Ga", 0.3333, 0.1667, 0.4879], ["Ga", 0.5, 0.5, 0.4879], ["Ga", 0.6667, 0.8333, 0.4879], ["Ga", 0.5, 0.0, 0.4879], ["Ga", 0.6667, 0.3333, 0.4879], ["Ga", 0.8333, 0.6667, 0.4879], ["Ga", 0.8333, 0.1667, 0.4879], ["N", 0.1667, 0.6667, 0.4743], ["N", 0.3333, 1.0, 0.4743], ["N", 0.1667, 0.1667, 0.4743], ["N", 0.3333, 0.5, 0.4743], ["N", 0.5, 0.8333, 0.4743], ["N", 0.5, 0.3333, 0.4743], ["N", 0.6667, 0.6667, 0.4743], ["N", 0.8333, 1.0, 0.4743], ["N", 0.6667, 0.1667, 0.4743], ["N", 0.8333, 0.5, 0.4743], ["N", 0.0, 0.8333, 0.4743], ["N", 1.0, 0.3333, 0.4743], ["Ga", 0.1667, 0.6667, 0.4325], ["Ga", 0.3333, 1.0, 0.4325], ["Ga", 0.1667, 0.1667, 0.4325], ["Ga", 0.3333, 0.5, 0.4325], ["Ga", 0.5, 0.8333, 0.4325], ["Ga", 0.5, 0.3333, 0.4325], ["Ga", 0.6667, 0.6667, 0.4325], ["Ga", 0.8333, 1.0, 0.4325], ["Ga", 0.6667, 0.1667, 0.4325], ["Ga", 0.8333, 0.5, 0.4325], ["Ga", 0.0, 0.8333, 0.4325], ["Ga", 1.0, 0.3333, 0.4325], ["N", 0.0, 0.5, 0.4188], ["N", 0.1667, 0.8333, 0.4188], ["N", 0.0, 0.0, 0.4188], ["N", 0.1667, 0.3333, 0.4188], ["N", 0.3333, 0.6667, 0.4188], ["N", 0.3333, 0.1667, 0.4188], ["N", 0.5, 0.5, 0.4188], ["N", 0.6667, 0.8333, 0.4188], ["N", 0.5, 0.0, 0.4188], ["N", 0.6667, 0.3333, 0.4188], ["N", 0.8333, 0.6667, 0.4188], ["N", 0.8333, 0.1667, 0.4188], ["Ga", 0.0, 0.5, 0.3771], ["Ga", 0.1667, 0.8333, 0.3771], ["Ga", 0.0, 0.0, 0.3771], ["Ga", 0.1667, 0.3333, 0.3771], ["Ga", 0.3333, 0.6667, 0.3771], ["Ga", 0.3333, 0.1667, 0.3771], ["Ga", 0.5, 0.5, 0.3771], ["Ga", 0.6667, 0.8333, 0.3771], ["Ga", 0.5, 0.0, 0.3771], ["Ga", 0.6667, 0.3333, 0.3771], ["Ga", 0.8333, 0.6667, 0.3771], ["Ga", 0.8333, 0.1667, 0.3771], ["N", 0.1667, 0.6667, 0.3634], ["N", 0.3333, 1.0, 0.3634], ["N", 0.1667, 0.1667, 0.3634], ["N", 0.3333, 0.5, 0.3634], ["N", 0.5, 0.8333, 0.3634], ["N", 0.5, 0.3333, 0.3634], ["N", 0.6667, 0.6667, 0.3634], ["N", 0.8333, 1.0, 0.3634], ["N", 0.6667, 0.1667, 0.3634], ["N", 0.8333, 0.5, 0.3634], ["N", 0.0, 0.8333, 0.3634], ["N", 1.0, 0.3333, 0.3634], ["H", 0.3333, 1.0, 0.3416], ["H", 0.1667, 0.1667, 0.3416], ["H", 0.3333, 0.5, 0.3416], ["H", 0.5, 0.8333, 0.3416], ["H", 0.6667, 0.6667, 0.3416], ["H", 0.6667, 0.1667, 0.3416], ["H", 0.8333, 0.5, 0.3416], ["H", 0.0, 0.8333, 0.3416], ["H", 1.0, 0.3333, 0.3416], ["Ga", 0.0006, 0.4971, 0.0009], ["Ga", 0.1661, 0.8314, 0.9985], ["Ga", 0.9963, 0.9957, 0.9996], ["Ga", 0.1672, 0.3302, 0.0001], ["Ga", 0.3319, 0.6658, 0.0013], ["Ga", 0.329, 0.1632, 0.9996], ["Ga", 0.4961, 0.4962, 0.0007], ["Ga", 0.6685, 0.8345, 0.0001], ["Ga", 0.4999, 0.9983, 0.0003], ["Ga", 0.6634, 0.3287, 0.001], ["Ga", 0.834, 0.6636, 0.9983], ["Ga", 0.8307, 0.1628, 0.9989], ["N", 0.165, 0.6662, 0.014], ["N", 0.3327, 0.9991, 0.0131], ["N", 0.1652, 0.1638, 0.0135], ["N", 0.3323, 0.4992, 0.0141], ["N", 0.5005, 0.8321, 0.0135], ["N", 0.496, 0.3298, 0.0135], ["N", 0.6657, 0.6647, 0.0128], ["N", 0.8322, 0.9989, 0.0138], ["N", 0.6655, 0.1633, 0.0142], ["N", 0.832, 0.4968, 0.0131], ["N", 0.999, 0.8286, 0.0131], ["N", 0.9991, 0.3281, 0.0133], ["Ga", 0.1662, 0.6672, 0.0554], ["Ga", 0.3331, 0.9999, 0.055], ["Ga", 0.1665, 0.1662, 0.0552], ["Ga", 0.3331, 0.4999, 0.0556], ["Ga", 0.5005, 0.8335, 0.0554], ["Ga", 0.4991, 0.3325, 0.0554], ["Ga", 0.6671, 0.6667, 0.0549], ["Ga", 0.8335, 0.0003, 0.0552], ["Ga", 0.6668, 0.166, 0.0555], ["Ga", 0.8333, 0.5002, 0.0551], ["Ga", 1.0, 0.8324, 0.0548], ["Ga", 0.9997, 0.332, 0.0551], ["N", 0.0, 0.5, 0.0691], ["N", 0.1667, 0.8333, 0.0691], ["N", 0.0, 0.0, 0.0691], ["N", 0.1667, 0.3333, 0.0691], ["N", 0.3333, 0.6667, 0.0691], ["N", 0.3333, 0.1667, 0.0691], ["N", 0.5, 0.5, 0.0691], ["N", 0.6667, 0.8333, 0.0691], ["N", 0.5, 0.0, 0.0691], ["N", 0.6667, 0.3333, 0.0691], ["N", 0.8333, 0.6667, 0.0691], ["N", 0.8333, 0.1667, 0.0691], ["Ga", 0.0, 0.5, 0.1109], ["Ga", 0.1667, 0.8333, 0.1109], ["Ga", 0.0, 0.0, 0.1109], ["Ga", 0.1667, 0.3333, 0.1109], ["Ga", 0.3333, 0.6667, 0.1109], ["Ga", 0.3333, 0.1667, 0.1109], ["Ga", 0.5, 0.5, 0.1109], ["Ga", 0.6667, 0.8333, 0.1109], ["Ga", 0.5, 0.0, 0.1109], ["Ga", 0.6667, 0.3333, 0.1109], ["Ga", 0.8333, 0.6667, 0.1109], ["Ga", 0.8333, 0.1667, 0.1109], ["N", 0.1667, 0.6667, 0.1245], ["N", 0.3333, 1.0, 0.1245], ["N", 0.1667, 0.1667, 0.1245], ["N", 0.3333, 0.5, 0.1245], ["N", 0.5, 0.8333, 0.1245], ["N", 0.5, 0.3333, 0.1245], ["N", 0.6667, 0.6667, 0.1245], ["N", 0.8333, 1.0, 0.1245], ["N", 0.6667, 0.1667, 0.1245], ["N", 0.8333, 0.5, 0.1245], ["N", 0.0, 0.8333, 0.1245], ["N", 1.0, 0.3333, 0.1245], ["Ga", 0.1667, 0.6667, 0.1663], ["Ga", 0.3333, 1.0, 0.1663], ["Ga", 0.1667, 0.1667, 0.1663], ["Ga", 0.3333, 0.5, 0.1663], ["Ga", 0.5, 0.8333, 0.1663], ["Ga", 0.5, 0.3333, 0.1663], ["Ga", 0.6667, 0.6667, 0.1663], ["Ga", 0.8333, 1.0, 0.1663], ["Ga", 0.6667, 0.1667, 0.1663], ["Ga", 0.8333, 0.5, 0.1663], ["Ga", 0.0, 0.8333, 0.1663], ["Ga", 1.0, 0.3333, 0.1663], ["N", 0.0, 0.5, 0.1799], ["N", 0.1667, 0.8333, 0.1799], ["N", 0.0, 0.0, 0.1799], ["N", 0.1667, 0.3333, 0.1799], ["N", 0.3333, 0.6667, 0.1799], ["N", 0.3333, 0.1667, 0.1799], ["N", 0.5, 0.5, 0.1799], ["N", 0.6667, 0.8333, 0.1799], ["N", 0.5, 0.0, 0.1799], ["N", 0.6667, 0.3333, 0.1799], ["N", 0.8333, 0.6667, 0.1799], ["N", 0.8333, 0.1667, 0.1799], ["Ga", 0.0, 0.5, 0.2217], ["Ga", 0.1667, 0.8333, 0.2217], ["Ga", 0.0, 0.0, 0.2217], ["Ga", 0.1667, 0.3333, 0.2217], ["Ga", 0.3333, 0.6667, 0.2217], ["Ga", 0.3333, 0.1667, 0.2217], ["Ga", 0.5, 0.5, 0.2217], ["Ga", 0.6667, 0.8333, 0.2217], ["Ga", 0.5, 0.0, 0.2217], ["Ga", 0.6667, 0.3333, 0.2217], ["Ga", 0.8333, 0.6667, 0.2217], ["Ga", 0.8333, 0.1667, 0.2217], ["N", 0.1667, 0.6667, 0.2354], ["N", 0.3333, 1.0, 0.2354], ["N", 0.1667, 0.1667, 0.2354], ["N", 0.3333, 0.5, 0.2354], ["N", 0.5, 0.8333, 0.2354], ["N", 0.5, 0.3333, 0.2354], ["N", 0.6667, 0.6667, 0.2354], ["N", 0.8333, 1.0, 0.2354], ["N", 0.6667, 0.1667, 0.2354], ["N", 0.8333, 0.5, 0.2354], ["N", 0.0, 0.8333, 0.2354], ["N", 1.0, 0.3333, 0.2354], ["H", 0.3333, 1.0, 0.2571], ["H", 0.1667, 0.1667, 0.2571], ["H", 0.3333, 0.5, 0.2571], ["H", 0.5, 0.8333, 0.2571], ["H", 0.6667, 0.6667, 0.2571], ["H", 0.6667, 0.1667, 0.2571], ["H", 0.8333, 0.5, 0.2571], ["H", 0.0, 0.8333, 0.2571], ["H", 1.0, 0.3333, 0.2571], ["O", 0.2959, 0.5072, 0.7954], ["O", 0.0016, 0.5092, 0.6361], ["Hf", 0.3106, 0.2315, 0.8315], ["O", 0.7955, 0.9984, 0.8354], ["O", 0.1798, 0.8209, 0.6405], ["Tb", 0.4502, 0.6622, 0.8793], ["Hf", 0.9731, 0.0449, 0.8156], ["O", 0.8392, 0.4794, 0.8984], ["O", 0.2337, 0.9548, 0.7599], ["O", 0.438, 0.0996, 0.7012], ["Hf", 0.6562, 0.6575, 0.9423], ["O", 0.2677, 0.8091, 0.6894], ["O", 0.506, 0.8759, 0.8615], ["O", 0.6239, 0.6265, 0.9017], ["Hf", 0.1792, 0.199, 0.6604], ["Tb", 0.8046, 0.2439, 0.8229], ["Hf", 0.0102, 0.1924, 0.8857], ["Hf", 0.8369, 0.3581, 0.6631], ["O", 0.8051, 0.1484, 0.9598], ["O", 0.3543, 0.1765, 0.64], ["O", 0.3364, 0.6639, 0.6367], ["O", 0.4593, 0.3745, 0.8035], ["O", 0.3455, 0.9922, 0.9105], ["O", 0.1656, 0.1838, 0.9103], ["O", 0.2333, 0.3558, 0.7419], ["O", 0.9607, 0.3009, 0.857], ["Hf", 0.1507, 0.4339, 0.7121], ["O", 0.5937, 0.805, 0.7838], ["Tb", 0.8286, 0.3513, 0.9339], ["O", 0.9812, 0.3288, 0.743], ["O", 0.5827, 0.052, 0.8154], ["O", 0.7938, 0.7705, 0.7362], ["Tb", 0.9533, 0.8518, 0.6725], ["O", 0.6893, 0.5829, 0.782], ["Hf", 0.3334, 0.9989, 0.6657], ["O", 0.037, 0.0232, 0.6383], ["O", 0.6438, 0.1427, 0.9132], ["O", 0.1912, 0.6551, 0.9109], ["O", 0.6287, 0.8102, 0.6388], ["O", 0.9285, 0.168, 0.7922], ["O", 0.4078, 0.865, 0.7507], ["Hf", 0.8807, 0.6454, 0.8118], ["O", 0.8016, 0.4264, 0.7987], ["Tb", 0.029, 0.5191, 0.8759], ["Hf", 0.5435, 0.386, 0.6645], ["Hf", 0.3384, 0.3373, 0.9301], ["O", 0.0094, 0.4797, 0.9619], ["O", 0.528, 0.6701, 0.8327], ["O", 0.3612, 0.3098, 0.6859], ["O", 0.3497, 0.0744, 0.8253], ["Tb", 0.4893, 0.0637, 0.8628], ["O", 0.5095, 0.6143, 0.7463], ["O", 0.8496, 0.6935, 0.6408], ["Tb", 0.6455, 0.4493, 0.8753], ["Tb", 0.6381, 0.2108, 0.7231], ["O", 0.3141, 0.6677, 0.962], ["O", 0.0395, 0.7939, 0.7178], ["O", 0.0892, 0.2478, 0.6933], ["O", 0.0946, 0.1276, 0.8515], ["Hf", 0.1732, 0.4958, 0.9384], ["O", 0.5054, 0.8276, 0.9167], ["O", 0.4125, 0.3487, 0.8626], ["O", 0.6737, 0.8343, 0.9596], ["O", 0.5067, 0.3578, 0.7421], ["Hf", 0.6451, 0.5654, 0.73], ["Tb", 0.9036, 0.1037, 0.7217], ["Hf", 0.395, 0.9875, 0.7881], ["Hf", 0.1742, 0.6396, 0.6603], ["O", 0.7632, 0.4358, 0.7446], ["O", 0.4961, 0.3122, 0.9144], ["O", 0.1714, 0.1987, 0.799], ["O", 0.1882, 0.8475, 0.9591], ["O", 0.3489, 0.8074, 0.8081], ["O", 0.9959, 0.9873, 0.9616], ["O", 0.8502, 0.9667, 0.6855], ["Hf", 0.4885, 0.6551, 0.665], ["O", 0.6578, 0.2673, 0.8536], ["O", 0.0512, 0.0533, 0.7445], ["O", 0.1785, 0.0308, 0.6848], ["O", 0.1831, 0.3392, 0.6355], ["O", 0.0436, 0.4479, 0.7948], ["O", 0.4933, 0.9888, 0.9601], ["Hf", 0.2074, 0.6132, 0.8172], ["O", 0.8114, 0.6483, 0.9591], ["O", 0.5938, 0.5703, 0.6892], ["O", 0.822, 0.1967, 0.6379], ["O", 0.2021, 0.3523, 0.9609], ["Hf", 0.6072, 0.3652, 0.7798], ["O", 0.7653, 0.608, 0.8437], ["Hf", 0.5607, 0.829, 0.7399], ["O", 0.5026, 0.5069, 0.6378], ["Hf", 0.3322, 0.8219, 0.9336], ["O", 0.6911, 0.0289, 0.7377], ["O", 0.6738, 0.3508, 0.637], ["O", 0.6945, 0.3856, 0.6895], ["Hf", 0.5964, 0.8803, 0.8242], ["O", 0.4933, 0.0045, 0.6418], ["O", 0.4946, 0.4941, 0.9604], ["Hf", 0.217, 0.7981, 0.7304], ["Tb", 0.283, 0.1833, 0.7255], ["O", 0.1485, 0.5978, 0.7392], ["O", 0.6456, 0.3008, 0.9622], ["O", 0.8433, 0.0401, 0.9032], ["Hf", 0.9523, 0.4884, 0.7606], ["O", 0.0012, 0.6833, 0.7717], ["O", 0.0211, 0.3557, 0.9109], ["O", 0.324, 0.1616, 0.9582], ["O", 0.242, 0.5744, 0.8552], ["Hf", 0.4948, 0.1576, 0.9364], ["Hf", 0.1245, 0.3282, 0.7775], ["Hf", 0.9832, 0.8544, 0.7537], ["O", 0.295, 0.5694, 0.6858], ["Hf", 0.5095, 0.5917, 0.793], ["O", 0.5491, 0.8074, 0.6958], ["Hf", 0.6904, 0.9972, 0.9311], ["Tb", 0.6909, 0.001, 0.6652], ["O", 0.3232, 0.4907, 0.9124], ["Tb", 0.1315, 0.9851, 0.9332], ["O", 0.0218, 0.483, 0.6876], ["O", 0.9439, 0.8601, 0.7998], ["O", 0.0392, 0.6318, 0.8329], ["O", 0.7841, 0.2001, 0.6922], ["O", 0.5435, 0.165, 0.7697]]}, "definitions": "The barrier for holes is the channel's valence edge less the insulator's, and that for electrons is the insulator's conduction edge less the channel's. By our own rule, the glass's valence edge passes over one filled level for every 20 anions, which in oxides usually puts it 0.2 to 0.7 eV under the highest, and with nitrogen can put it further. Its conduction edge passes over up to as many empty levels that are spread over fewer than ten atoms.", "run_times": ["r²SCAN and HSE06 on the channel's crystal in our DFT code (4 atoms): 11 s on 16 vCPUs (Intel Xeon).", "melt, quench and vibrations of the glass with PET-MAD, 6 runs (97 atoms): 1,595 to 2,672 s each on 4 vCPUs (AMD EPYC).", "r²SCAN relaxation of the glass in our DFT code, 6 runs (97 atoms): 107 to 1,004 s each on 16 vCPUs (AMD EPYC, Intel Xeon).", "levels of the glass in our DFT code, once with HSE06 and twice with dielectric-dependent PBE0, 6 runs (97 atoms): 552 to 1,578 s each on 16 vCPUs (AMD EPYC, Intel Xeon).", "melt and quench of the insulator on the channel with PET-MAD, 10 runs (291 atoms): 1,401 to 2,386 s each on 16 vCPUs (AMD EPYC).", "r²SCAN relaxation of the stack in our DFT code, 10 runs (381 atoms): 451 to 1,040 s each on 16 vCPUs (AMD EPYC, Intel Xeon)."]}